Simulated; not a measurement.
{"step": "SiH3Cl* → SiH3* + Cl*", "face": "W(110)", "about": "Part of a network of reactions for the thermal atomic layer deposition of W on itself. The slab was cut from the crystal at rev-vdW-DF2's lattice (a = 3.172 Å), and is 6.7 Å thick, with its lowest 50% of atoms held. In rev-vdW-DF2's tests of this slab with Cl, CO and an adatom, a finer k-mesh than the energies' moved an energy of adsorption by up to 0.04 eV (2.1%), a wider cell (where the site was the same) by 0.010 eV (0.5%), and more held layers by 0.02 eV (0.8%), where the percentages are of those energies' mean size.", "method": "Plane-wave PAW DFT in our DFT code. rev-vdW-DF2 made the structures and vibrations, from starts that learned potentials proposed, and r²SCAN+rVV10, optB88-vdW and RPBE are single points on those structures. optB88-vdW is close kin to rev-vdW-DF2, so their agreement shows little, and RPBE has no dispersion, so it binds large fragments too weakly. A star marks what is adsorbed. Each fragment is alone in its cell on a clean face, where a film that grows is crowded and rough. Energies are electronic, with no zero-point energy unless they say so. The slab is W64, with its lowest 32 atoms held, in a cell of 1.14 nm² by 25 Å, with a dipole correction. Its k-mesh is 3×3 for structures and 3×3 for energies, which are extrapolated from a Gaussian smearing of 0.2 eV. Each energy had a search for lower electronic states. rev-vdW-DF2's also tested for a magnet, and the other methods have spin only where it found one. Wavenumbers are with the slab held still, so by the reduced mass the stretch of a bond to one of its atoms is too low, by up to about half where that atom is much the lighter. Reactants and products are each at their lowest found, and apart, from runs that aren't among those timed here. For a metal complex that any cycle doses, a whole silane, H2, O2, O3 and N2O, that is only among the forms in which it lands from the gas. Free molecules and solids were relaxed in rev-vdW-DF2 too, in cells and meshes of their own, and each method has one cutoff for them and the slab. Atoms count as bonded within 1.22 times the sum of their covalent radii plus 0.1 Å, and hollows of different stacking aren't told apart.", "search": "The learned potential PET-MAD began 18 scans and 40 guesses with the bonds half made, and refined the lowest, which it also tried at 24 other places. Another learned potential climbed from 32 copies of the lowest tops. DFT tried 3 of the lowest paths, and a lower one may exist. Moves between sites and conformers are taken to be faster than the step. One calculator jumped between all these structures, which is the likely cause of any warning on its trajectory's energy.", "known_errors": ["Against 15 barriers of small molecules on Ru, Rh, Ir and NiAl, derived from measurements (three are those of functionals that match molecular beams, one of them RPBE), the mean absolute error was 0.41 eV (46% of the mean size) in rev-vdW-DF2, 0.50 (55%) in r²SCAN+rVV10, 0.35 (39%) in optB88-vdW and 0.16 (18%) in RPBE. On average rev-vdW-DF2 put the 7 from the gas 0.56 eV (77%) too low, the 5 splittings on the surface 0.29 eV (31%) too low and the 3 recombinations 0.28 eV (22%) too high. In rev-vdW-DF2, 29 differences between them of over 0.2 eV (0.87 on average) were 58% off, and 86% had the right sign. So rev-vdW-DF2 missed our pass mark (0.2 eV and 25%, with differences under 50% off and 85% right in sign). RPBE met it. Trends between faces are barely tested. No measured case had a halogen, a precursor or a large ligand, or was on Mo or a silicide.", "A random 162 steps were searched again on PET-MAD alone, about three times as hard and from another seed. In rev-vdW-DF2 its top was over 0.1 eV lower (about 14% of a typical barrier) in 24, and that much higher in 11. Only 10 of the lower ones were converged saddles that lead to the products, and those were at most 0.5 eV lower.", "As a test of the program alone, VASP made r²SCAN+rVV10 single points on the same structures for 1099 steps of smaller fragments without spin. Its barriers differed from our DFT code's by a mean 0.004 eV (0.6% of their mean size), and by at most 0.03."], "outcome": "On the lowest proposed path DFT couldn't converge this step's saddle, so the barrier is only an estimate, which may be too high or too low. The top is no stationary point: DFT relaxed it with its reacting coordinates held where PET-MAD's path was highest, and with springs on any other bond within the adsorbate that was about to part. ", "reaction_energy_eV": {"rev-vdW-DF2": -0.81, "r²SCAN+rVV10": -0.86, "optB88-vdW": -0.81, "RPBE": -0.55, "range": "0.31 eV, 41% of their mean size (0.05 eV without RPBE)", "signs": "agree"}, "in_rev-vdW-DF2": {"apart": {"SiH3Cl*": "Si to 3 W; H to 1 W (×3)", "Cl*": "Cl to 3 W", "SiH3*": "Si to 3 W; H to 1 W (×2)"}, "at_the_top": {"bonds_to_the_slab_Å": {"Si1–W(s)": [2.49, 2.49, 3.08], "H3–W(s)": [1.83], "H4–W(s)": [1.83], "Cl5–W(s)": [2.58]}, "own_bonds_Å": {"Si1–H2": 1.49, "Si1–H3": 1.77, "Si1–H4": 1.77, "Si1–Cl5": 2.33}, "bader_charge_e": -0.75, "bader_charges_e": {"Si1": 1.48, "H2": -0.62, "H3": -0.48, "H4": -0.48, "Cl5": -0.66}, "work_function_eV": {"clean": 5.02, "with_it": 4.78}, "d_band_centre_of_the_bonded_atoms_when_clean_eV": 0.0, "largest_move_of_a_slab_atom_Å": 0.08, "wavenumbers_cm-1": "94i 50 117 156 251 305 362 412 616 672 796 907 1583 1596 2160"}}, "doubts": ["Some of these results are doubtful; see the notes after them."], "notes_on_the_results": {"doubts": ["On PET-MAD the molecule broke as it landed in 28 of 40 tries, so it probably also has a faster way to split than this one."]}, "run_times": ["a search for a fragment's poses with the learned potential PET-MAD (69 atoms): 196 s on 16 vCPUs (AMD EPYC).", "a search for a step's saddles with the learned potential PET-MAD (69 atoms): 366 s on 16 vCPUs (AMD EPYC).", "rev-vdW-DF2 search for a saddle and its ends in our DFT code, with the learned potential PET-MAD choosing the steps, 2 runs (69 atoms): 951 to 2,584 s each on 16 vCPUs (Intel Xeon).", "rev-vdW-DF2 relaxation of a slab in our DFT code (64 atoms): 78 s on 16 vCPUs (Intel Xeon).", "rev-vdW-DF2 single point on a slab in our DFT code, with a search for lower electronic states, 3 runs (64 to 69 atoms): 122 to 404 s each on 16 vCPUs (AMD EPYC, Intel Xeon).", "r²SCAN+rVV10 single point on a slab in our DFT code, with a search for lower electronic states, 2 runs (64 to 69 atoms): 151 to 536 s each on 16 vCPUs (AMD EPYC, Intel Xeon).", "optB88-vdW single point on a slab in our DFT code, with a search for lower electronic states, 2 runs (64 to 69 atoms): 45 to 105 s each on 16 vCPUs (AMD EPYC).", "RPBE single point on a slab in our DFT code, with a search for lower electronic states, 2 runs (64 to 69 atoms): 29 to 164 s each on 16 vCPUs (AMD EPYC, Intel Xeon).", "searches for saddles and their ends with a learned potential, and not DFT (69 atoms): 6 s on one shared H100.", "rev-vdW-DF2 force constants of an adsorbate by finite differences in our DFT code (69 atoms): 1,047 s on 16 vCPUs (Intel Xeon)."]}